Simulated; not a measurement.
{"formula": "GeSi3", "space_group": "P-4m2", "property": "point defect", "of": {"defect": "In on Ge's site"}, "method": {"name": "HSE06 supercell at one k-point, with the atoms relaxed from where r²SCAN left them after a search in PBEsol, and corrected for its size, with r²SCAN's changes of energy in a larger supercell of 96 atoms", "program": "VASP 6.6.1, with our DFT code for the band gap and the permittivities, our DFT code for the step to the valence-band top, and pydefect 0.10.1 for the correction", "known_error": "Only two deep acceptors' levels were checked, which were 0.06 and 0.13 eV deeper than measured; those tests had no larger supercell and no relaxation in the hybrid. Any check of this hybrid's levels against measurement, here or in the notes, used r²SCAN's step from the supercell's highest filled level to the valence-band top. None was repeated with the hybrid's own step, which is used here. That step is calculated in our DFT code, and is taken to be the same in VASP."}, "notes": ["Charges from +1 to −1 were calculated, in a supercell of 48 atoms whose images lie 10.3 Å apart. There, at one mean-value k-point, away from Γ, VASP relaxed seven defect structures with PBEsol, and then, with r²SCAN, the best at each charge that the defect held. A relaxation stops, often at its first step in the second functional, once it is predicted to gain under 4 meV more in the first or 8 meV in the second, and that gain is counted. One that runs out of steps may have up to 50 meV left. The size correction (after Kumagai and Oba) uses a static permittivity of 12.3.", "Only the nearest neighbours are listed, so longer bonds may be left out."], "caution": "Some of these results are doubtful; see the notes after them.", "values": {"host_band_gap_eV": 0.93, "stable_charges": [0, -1], "transition_levels": [{"charges": "0/-1", "above_valence_band_eV": null, "below_conduction_band_eV": null}]}, "structure": {"cell": {"a": 3.885, "c": 5.493}, "sites": [["Ge", "1a", 0, 0, 0], ["Si", "1c", 0.5, 0.5, 0.5], ["Si", "2g", 0, 0.5, 0.2549]], "relaxed_in": "r²SCAN", "starting_structure": "an ordered model of a disordered alloy, made by putting other elements into a structure from the Materials Project or the Crystallography Open Database and relaxing it with the learned potential PET-OMat"}, "ground_state": {"method": "r²SCAN", "program": "our DFT code", "energy_above_hull_meV_per_atom": 8, "magnetic_order": "none"}, "notes_on_the_results": {"notes": ["VASP then relaxed the perfect cell and three of the defect's structures in HSE06, on the same lattice. The perfect cell's atoms hardly moved. The valence-band top is the perfect cell's highest level, moved by HSE06's own step from its k-point to the true top, and the gap of 0.9 eV is HSE06's by our DFT code. The step from the perfect cell's highest filled level to the valence-band top is 0.26 eV, by two HSE06 runs in our DFT code on r²SCAN's structures: the perfect supercell at its one k-point, and the crystal's own cell on a k-mesh. Having only one k-point shifts that level, usually downwards through the exact exchange, and counting the step from it cancels that error.", "A carrier is widely spread in the hybrid. In so small a cell its exchange with itself and the size correction then make its level too deep, so that isn't settled. In our tests such acceptors came out 0.15 to 0.35 eV deeper than measured.", "With r²SCAN, VASP also relaxed the states that are stable or nearly so in a larger supercell, of 96 atoms whose images lie 13.5 Å apart, and corrected them likewise. That changed their energies by +0.31 eV at +1, +0.15 eV at 0 and −0.02 eV at −1. HSE06 wasn't run in that cell, and its energies at those charges are given the same changes. A still larger cell might move a level by up to as much again, either way.", "As the Fermi level rises through the gap, the defect's charge goes from 0 to −1. (0/−1) isn't settled, and came out 0.15 eV above the valence-band top and 0.77 eV below the conduction-band bottom. No positive state was found to be stable in the gap (though the crossing (+1/0) lies only 0.10 eV inside the valence band).", "Counting from the valence-band top, the study from r²SCAN's energies, in the same gap, has (0/−1) at 0.04 eV.", "At a charge of −1, it has 4 Si at 2.52 Å, where Ge had 4 Si at 2.39 Å. At a charge of 0, with one unpaired electron and 49% of the atoms' spin on one In, two Si and two Ge, it has 4 Si at 2.51 to 2.57 Å, where Ge had 4 Si at 2.39 Å.", "The defect's own relaxation in HSE06 gained 0.01 eV at +1, 0.00 eV at 0 and 0.00 eV at −1. At a charge of 0 a carrier has a wide orbital, which in so small a cell gains up to 0.13 eV too much by exchange with itself, so it may be bound that much less.", "The following capture's numbers are only for information, and aren't settled, since its level isn't. At a charge of 0 the defect can capture an electron from the conduction-band bottom, which frees 0.77 eV. The atoms then move, by 0.9 amu^½ Å in mass-weighted distance, and give 0.09 eV to phonons, so the emission peaks at 0.68 eV. By the forces that set off that motion, the phonons' mean energy is 44 meV, and so the Huang–Rhys factor is 2.2. That makes the band 0.15 eV wide at half its height in the cold, and 0.18 eV at 300 K. The two states' parabolas cross 1.2 eV up, which is the classical barrier to capture without light. Any error in HSE06's gap passes into these energies.", "The remaining notes are on the crystal's structure and ground state.", "At its size, the gap in r²SCAN is typically 20 to 40% too narrow, by our tests, and can be under half the real one."]}, "run_times": {"this_property": ["Our DFT code, r²SCAN single point (4 atoms, 108 k-points): 3 s on 4 vCPUs (AMD EPYC).", "Our DFT code, HSE06 single point with band energies (4 atoms, 245 k-points, bands at 4 k-points): 32 s on 16 vCPUs (AMD EPYC).", "Our DFT code, r²SCAN single point with band energies (4 atoms, 216 k-points, bands at 4 k-points): 5 s on 4 vCPUs (AMD EPYC).", "Our DFT code, r²SCAN DFPT Γ-point phonons, permittivity and Born charges with their ground state (4 atoms, 256 k-points, 1,372-point k-mesh for the density and further k-points of its own for the field's response): 28 s on 4 vCPUs (AMD EPYC).", "pydefect, finite-size charge corrections, 13 runs: 2 s each on 4 vCPUs (AMD EPYC), summing to 26 s.", "Our DFT code, HSE06 single point of the perfect supercell for the step to the valence-band top (48 atoms, 1 k-point): 6 s on 16 vCPUs (Intel Xeon).", "Our DFT code, HSE06 single point with band edges for the step to the valence-band top (4 atoms, 245 k-points): 5 s on 16 vCPUs (Intel Xeon).", "Its runs, timed or not, include those on the perfect crystal, and the semilocal search for the defect's structures."]}}